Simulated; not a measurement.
{"formula": "Sc4NiCu", "space_group": "F-43m", "property": "relaxed structure and formation energy", "method": {"name": "r²SCAN", "program": "dft", "known_error": "On alloys and other crystals with few anions or none in our tests, it missed measured formation enthalpies by 0.05 eV per atom and volumes by 1.5% on average. Its competing phases and elements may have used any of our builds. Put on one zero, their energies agreed within 0.13 meV per atom in nine of ten, but about one magnetic run in fifty ended in another state."}, "notes": ["A learned potential took the relaxation's first steps, and DFT finished it. No distortion of lower symmetry was looked for, except any that an order of spins or orbitals brings, so the crystal may be unstable against one.", "The hull is built from a list of measured and predicted phases of these elements, in the same method. Most of those were relaxed by a learned potential and then loosely by DFT, which in a few left the potential's cell as it was.", "In our tests the cohesive energies of 22 transition metals missed by 0.4 eV per atom on average, and a compound carries its elements' errors in proportion.", "The states at the Fermi level are averaged over about 0.1 eV.", "A label such as Sc1 counts that element's sites, in the structure's order.", "The formation energy is relative to hcp Sc (ferromagnetic in r²SCAN, unlike the real metal; the moments lower that metal by about 40 meV per Sc atom), ferromagnetic fcc Ni and fcc Cu.", "Our list of phases has no other structure of this formula, so none was compared."], "values": {"formation_energy_eV_per_atom": -0.26, "energy_above_hull_meV_per_atom": 12, "cohesive_energy_eV_per_atom": 4.37, "band_gap_eV": 0.0, "states_at_fermi_level_per_eV_per_atom": 0.94, "unenhanced_sommerfeld_coefficient_mJ_per_K2_per_mol_of_atoms": 2.22, "density_g_per_cm3": 4.41, "volume_Å3_per_atom": 18.96, "magnetic_order": "none", "dimensions_of_bonding": 3, "is_polar": false, "nearest_neighbours_Å": {"Sc–Ni": 2.61, "Cu–Cu": 2.7, "Sc–Cu": 2.84}, "neighbours": {"Sc1": "3 Ni at 2.61 Å, 3 Cu at 2.84 Å and 6 Sc (3 at 3.13 and 3 at 3.20 Å) [icosahedron]", "Sc2": "2 Cu at 2.97 Å, 2 Ni at 3.13 Å and 10 Sc (2 at 3.13, 4 at 3.21 and 4 at 3.24 Å)", "Sc3": "2 Ni at 2.61 Å (159° apart), 2 Cu at 3.16 Å and 10 Sc (2 at 3.20 and 8 at 3.24 Å)", "Ni": "9 Sc (6 at 2.61 and 3 at 3.13 Å)", "Cu": "3 Cu at 2.70 Å and 9 Sc (3 at 2.84, 3 at 2.97 and 3 at 3.16 Å) [icosahedron]"}, "shortest_distances_of_other_pairs_Å": {"Ni–Ni": 3.5}, "lowest_mixture_of_other_formulas": [{"formula": "Sc2Cu", "space_group": "Pnma", "share_of_atoms": 0.5, "formation_energy_eV_per_atom": -0.205, "structure_is_by_analogy": true}, {"formula": "Sc2Ni", "space_group": "Pnma", "share_of_atoms": 0.5, "formation_energy_eV_per_atom": -0.337, "structure_is_by_analogy": true}], "energy_above_that_mixture_meV_per_atom": 12}, "structure": {"cell": {"a": 12.21}, "sites": [["Sc", "16e", 0.1117, 0.1117, 0.1117], ["Sc", "24f", 0.314, 0, 0], ["Sc", "24g", 0.5626, 0.25, 0.25], ["Ni", "16e", 0.8986, 0.8986, 0.8986], ["Cu", "16e", 0.3282, 0.3282, 0.3282]], "relaxed_in": "r²SCAN", "before_relaxation": {"source": "a calculated one from the Alexandria database", "space_group": "F-43m", "cell": {"a": 12.256}, "sites": [["Sc", "16e", 0.1116, 0.1116, 0.1116], ["Sc", "24f", 0.3145, 0, 0], ["Sc", "24g", 0.5625, 0.25, 0.25], ["Ni", "16e", 0.8985, 0.8985, 0.8985], ["Cu", "16e", 0.3296, 0.3296, 0.3296]]}}, "notes_on_the_results": {"notes": ["The relaxed crystal is itself among the listed phases, one from Alexandria.", "No lower state came from starting with parallel or opposed spins. The first, coarse run had moments, which died in the relaxation."]}, "run_times": {"relaxation_and_ground_state": ["The learned potential PET-OMat, first guess at the structure, which DFT may not use (24 atoms): 7 s on 4 vCPUs (AMD EPYC).", "r²SCAN single point, 15 runs (24 atoms): from 21 s (4×4×4 k-mesh, light settings) to 67 s (4×4×4 k-mesh, spin-polarised, light settings) on 4 vCPUs (Intel Xeon), summing to 14 min.", "r²SCAN single point, 7 runs (spin-polarised, light settings): from 15 s to 42 s (both of those: 24 atoms, 4×4×4 k-mesh) on 16 vCPUs (AMD EPYC), summing to 3.4 min.", "r²SCAN relaxation, 2 runs (24 atoms, 5×5×5 k-mesh, spin-polarised, 5 steps): 49 to 85 s each on 16 vCPUs.", "r²SCAN single point with band energies (24 atoms, 5×5×5 k-mesh, bands at 29 k-points): 36 s on 16 vCPUs (Intel Xeon).", "Together these used 2.6 vCPU-hours."]}}